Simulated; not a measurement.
{"title": "The residual resistivity of Al3Sc (L12) with W on sites of Al, 12.0 for each 100 of all its sites, which is 16% of its Al sites", "composition, at.%": {"Sc": 25.0, "Al": 63.0, "W": 12.0}, "the perfect crystal": "Al3Sc (L12), Pm-3m (221)", "series": ["The residual resistivity of Al3Sc (L12) with W on sites of Al", "The residual resistivity of Al3Sc (L12) with defects, about 12 for each 100 of all the crystal's sites", "The residual resistivity of aluminides with W on sites of Al, about 12 for each 100 of all the crystal's sites"], "method": "The Kubo–Greenwood formula, summed by our own script on the levels and velocities of plane-wave PAW DFT in VASP 6.6.1, in r²SCAN, PBEsol and LDA, all on structures that PBEsol relaxed at 400 eV on 2×2×2 k-points. Each method has one self-consistent run on each cell, on 8 other inequivalent k-points, at 400 eV, with a Gaussian smearing of 0.1 eV and the PBE PAW datasets Al, Sc_sv and W. The runs have no spin, and no moments were tried. A periodic cell conducts perfectly by itself, so each one's conductivity, as a mean over directions, was summed with an added scattering rate η of 0.1 to 0.5 eV (a Lorentzian's half width), and fitted to 1/(ρ + aη) + cη. The result is the cells' mean ρ, and the extrapolation is our own. The atoms are at rest, so it leaves out phonons, as well as grain boundaries, surfaces, spin–orbit coupling and localisation beyond the cell.", "structures found by": "Three supercells of different shapes each had 52 Sc and 156 Al sites. In each, 25 random Al atoms were replaced by W. Each cell was shaken and relaxed on the learned potential PET-MAD, and PBEsol then relaxed its atoms and its cell. The disorder is frozen in, and wasn't annealed. We didn't calculate whether the crystal would hold so much, or would hold it in this form, so a real film may instead have other defects, clusters or a second phase.", "our tests": "We compared about 680 of our results with about 3 defects for each 100 sites, in PBEsol, with the dilute limit by another method and program, which they needn't match exactly. In hosts with ample carriers, about 530 defects with no spin gave a median of 0.99 times that limit, with four fifths between 0.78 and 1.22 times, and all between 0.3 and 2.5. Another 70 weak scatterers, whose limit is under 5 µΩ·cm, gave 0.8 to 2.3 times, and 34 that were run with spin 0.2 to 1.9. In semimetals and other hosts with few carriers, 46 gave 0.1 to 3.3 times. That leaves out the cases that we call unresolved and ten whose guests lay in another place, and no larger amount was compared. The functionals share these errors, so their spread is no bound on them.", "lab check": "This method narrowly passed its lab check on crystals. r²SCAN (or PBEsol, for three with moments) was off by a factor of 1.32 on average, where our limit for passing is 1.35, against the measured residual resistivities of 21 crystals with 2 to 26% of vacancies or solutes. It gave 0.6 to 1.3 times the measured value, but 3.5 times for one nitride whose perfect crystal is unstable. It put in the right order all ten pairs that differ only in amount, and whose measured values differ by over 20%. None had interstitials or exchanged atoms, and none was of NiAl, TiN, Ru, Mo, Rh or Ir.", "results": {"r²SCAN": {"the residual resistivity, in µΩ·cm": 167, "the same from each cell alone, µΩ·cm": [172, 159, 170], "the same from η of 0.2 to 0.6 eV, µΩ·cm": 165, "the same for the perfect crystal, which should give zero, µΩ·cm": 0.2, "states at the Fermi level, per eV and atom": 0.43, "the perfect crystal's states there": 0.29}, "PBEsol": {"the residual resistivity, in µΩ·cm": 163, "the same from each cell alone, µΩ·cm": [167, 156, 165], "the same from η of 0.2 to 0.6 eV, µΩ·cm": 161, "the same for the perfect crystal, which should give zero, µΩ·cm": 0.3, "states at the Fermi level, per eV and atom": 0.47, "the perfect crystal's states there": 0.31}, "LDA": {"the residual resistivity, in µΩ·cm": 162, "the same from each cell alone, µΩ·cm": [166, 156, 164], "the same from η of 0.2 to 0.6 eV, µΩ·cm": 160, "the same for the perfect crystal, which should give zero, µΩ·cm": 0.3, "states at the Fermi level, per eV and atom": 0.48, "the perfect crystal's states there": 0.31}}, "the methods' range, as % of their mean": 3, "the resistivity over the number of defects for each 100 of all the sites, µΩ·cm": {"r²SCAN": 14, "PBEsol": 14, "LDA": 13}, "each element's rough share of the states at the Fermi level within the atoms' spheres, in r²SCAN, %": {"Sc": 41, "Al": 16, "W": 43}, "the relaxed cells, in PBEsol": {"density, g/cm³": 4.93, "the perfect crystal's density, g/cm³": 3.09, "swelling over the perfect crystal with as many sites, % by volume (unsure by 0.5 points or more)": 0.1, "the largest principal strain of any cell against the perfect crystal, at equal volumes, % (unsure by up to 2 points)": 0.5, "rms move of the atoms from their sites, Å": 0.1, "shortest and typical distance from an atom of the first element to the nearest of the second, Å": {"W–W": [2.47, 2.65], "W–Sc": [2.76, 2.85], "W–Al": [2.71, 2.76], "Sc–Sc": [3.93, 4.01], "Sc–Al": [2.76, 2.83], "Al–Al": [2.72, 2.8]}}, "the first cell": {"vectors, Å": [[-0.007, 8.191, -12.172], [0.022, 12.29, 8.117], [16.314, 0.016, 0.021]], "atoms, Å": [["Al", 16.27, 10.24, -10.1], ["Al", 2.01, 8.11, -10.08], ["Al", 2.04, 1.98, -0.08], ["Al", 0.06, 6.15, -1.97], ["Al", 2.07, 4.22, -1.96], ["Al", 2.09, 6.1, -4.01], ["Al", 0.02, 6.21, 1.94], ["Al", 2.02, 4.14, 1.96], ["Al", 16.31, 10.23, -6.09], ["Al", 2.07, 8.24, -6.07], ["Al", 2.09, 10.23, -8.04], ["Al", 2.04, 8.25, -2.02], ["Al", 16.3, 10.2, 2.12], ["Al", 2.0, 10.26, -0.01], ["Al", 0.08, 10.34, 6.04], ["Al", 2.05, 16.34, -6.09], ["Al", 2.05, 10.26, 4.04], ["Al", 16.3, 14.32, -6.12], ["Al", 2.06, 12.2, -6.05], ["Al", 2.03, 6.17, 3.98], ["Al", 1.97, 12.3, -2.07], ["Al", 1.97, 14.36, -3.94], ["Al", 0.13, 14.43, 2.04], ["Al", 2.07, 12.32, 1.98], ["Al", 2.01, 14.39, -0.06], ["Al", 0.12, 2.03, -2.06], ["Al", 2.07, 14.37, 4.08], ["Al", 16.31, 18.45, -2.06], ["Al", 1.97, 16.38, -2.0], ["Al", 2.05, 18.47, -4.16], ["Al", 0.04, 6.12, -6.11], ["Al", 4.03, 10.23, -10.14], ["Al", 6.08, 8.18, -10.13], ["Al", 6.11, 2.05, -0.02], ["Al", 6.05, 4.16, -1.99], ["Al", 6.05, 6.16, -3.97], ["Al", 3.99, 6.18, 1.99], ["Al", 6.11, 4.13, 2.06], ["Al", 6.09, 6.16, -0.04], ["Al", 6.02, 8.25, -6.01], ["Al", 6.03, 10.26, -7.97], ["Al", 4.08, 10.37, -2.08], ["Al", 6.1, 8.16, -2.02], ["Al", 6.08, 10.29, -4.04], ["Al", 4.02, 10.23, 2.03], ["Al", 6.16, 8.17, 2.05], ["Al", 6.16, 10.33, -0.08], ["Al", 4.0, 10.29, 6.07], ["Al", 6.15, 16.29, -6.02], ["Al", 6.11, 10.22, 4.1], ["Al", 4.12, 14.35, -6.03], ["Al", 6.12, 12.32, -6.01], ["Al", 6.16, 14.31, -8.02], ["Al", 4.18, 14.33, -2.07], ["Al", 4.01, 14.42, 2.01], ["Al", 6.15, 12.32, 2.03], ["Al", 6.17, 14.31, -0.05], ["Al", 3.97, 1.99, -2.04], ["Al", 6.14, 12.3, 6.09], ["Al", 6.1, 14.36, 4.08], ["Al", 4.0, 18.42, -1.98], ["Al", 6.14, 16.37, -2.05], ["Al", 6.1, 18.45, -4.06], ["Al", 3.99, 6.11, -6.1], ["Al", 6.13, 4.13, -6.06], ["Al", 6.1, 6.16, -8.07], ["Al", 8.14, 10.23, -10.11], ["Al", 10.21, 8.12, -10.1], ["Al", 10.19, 2.06, 0.03], ["Al", 8.2, 6.14, -1.99], ["Al", 10.18, 4.05, -2.05], ["Al", 10.2, 6.2, -4.1], ["Al", 8.17, 6.14, 2.05], ["Al", 10.21, 4.08, 2.06], ["Al", 10.21, 6.14, 0.04], ["Al", 8.21, 10.16, -6.05], ["Al", 10.19, 10.19, -8.01], ["Al", 8.13, 10.26, -2.01], ["Al", 10.19, 8.21, -1.99], ["Al", 10.22, 10.12, -4.14], ["Al", 8.19, 10.26, 2.06], ["Al", 10.27, 8.27, 2.09], ["Al", 10.26, 10.26, 0.11], ["Al", 8.23, 10.23, 6.09], ["Al", 10.3, 10.15, 4.21], ["Al", 10.18, 12.38, -6.04], ["Al", 10.12, 14.32, -8.03], ["Al", 8.18, 14.32, -2.06], ["Al", 10.3, 12.36, -2.02], ["Al", 8.28, 14.35, 2.08], ["Al", 10.25, 12.31, 2.13], ["Al", 10.29, 14.34, -0.12], ["Al", 8.24, 2.05, -2.05], ["Al", 10.24, 12.35, 6.02], ["Al", 8.27, 18.46, -1.95], ["Al", 10.28, 16.37, -1.99], ["Al", 10.25, 18.47, -4.24], ["Al", 8.22, 6.16, -6.09], ["Al", 10.22, 16.37, 2.04], ["Al", 12.32, 10.24, -10.09], ["Al", 14.29, 8.21, -10.16], ["Al", 14.28, 2.09, -0.06], ["Al", 12.21, 6.14, -2.0], ["Al", 14.28, 4.15, -2.0], ["Al", 14.28, 6.18, -4.07], ["Al", 12.31, 6.15, 2.04], ["Al", 14.29, 4.02, 2.07], ["Al", 14.28, 6.2, 0.07], ["Al", 12.25, 10.16, -6.14], ["Al", 14.3, 8.29, -6.11], ["Al", 12.23, 10.22, -2.0], ["Al", 14.32, 8.27, -2.02], ["Al", 14.31, 10.24, -3.95], ["Al", 14.29, 10.25, 0.04], ["Al", 14.3, 16.41, -6.07], ["Al", 12.21, 14.29, -5.98], ["Al", 14.26, 12.19, -6.12], ["Al", 14.31, 6.17, 3.96], ["Al", 14.28, 12.27, -2.0], ["Al", 14.29, 14.3, -4.02], ["Al", 12.15, 14.38, 2.11], ["Al", 14.26, 12.27, 2.1], ["Al", 14.24, 14.3, -0.06], ["Al", 12.14, 2.12, -2.06], ["Al", 14.29, 12.35, 6.07], ["Al", 14.33, 14.41, 4.06], ["Al", 12.25, 18.47, -2.03], ["Al", 14.29, 16.4, -2.12], ["Al", 12.19, 6.17, -6.09], ["Al", 14.27, 16.39, 2.04], ["Al", 14.27, 6.13, -8.11], ["Sc", 0.03, 12.3, 8.07], ["Sc", 16.3, 4.16, -4.04], ["Sc", 16.3, 4.08, 0.0], ["Sc", 16.29, 8.18, -8.1], ["Sc", 16.3, 8.19, -4.03], ["Sc", 16.29, 8.29, -0.04], ["Sc", 16.32, 8.17, 4.09], ["Sc", 0.01, 12.27, -8.13], ["Sc", 16.31, 12.31, -4.1], ["Sc", 16.32, 12.34, 0.05], ["Sc", 0.06, 12.35, 4.03], ["Sc", 16.3, 16.39, -4.09], ["Sc", 16.23, 16.35, -0.03], ["Sc", 4.09, 20.47, -4.05], ["Sc", 4.07, 4.13, -4.03], ["Sc", 4.09, 4.06, 0.04], ["Sc", 4.07, 8.18, -8.07], ["Sc", 4.05, 8.19, -4.0], ["Sc", 4.16, 8.32, 0.02], ["Sc", 4.08, 8.17, 4.04], ["Sc", 4.04, 12.3, -8.11], ["Sc", 4.06, 12.33, -4.05], ["Sc", 4.12, 12.33, -0.01], ["Sc", 4.1, 12.3, 4.02], ["Sc", 4.08, 16.39, -4.05], ["Sc", 4.14, 16.37, -0.02], ["Sc", 8.12, 8.2, -12.16], ["Sc", 8.12, 4.12, -4.03], ["Sc", 8.16, 4.09, 0.04], ["Sc", 8.08, 8.21, -8.1], ["Sc", 8.16, 8.15, -4.04], ["Sc", 8.19, 8.22, 0.05], ["Sc", 8.14, 8.19, 4.07], ["Sc", 8.15, 12.26, -8.1], ["Sc", 8.27, 12.22, -4.01], ["Sc", 8.2, 12.3, 0.01], ["Sc", 8.15, 12.31, 4.07], ["Sc", 8.18, 16.5, -3.98], ["Sc", 8.16, 16.41, 0.03], ["Sc", 12.23, 0.06, -0.03], ["Sc", 12.26, 4.13, -4.03], ["Sc", 12.23, 4.1, 0.02], ["Sc", 12.31, 8.22, -8.12], ["Sc", 12.25, 8.17, -4.03], ["Sc", 12.23, 8.19, -0.01], ["Sc", 12.2, 8.03, 4.17], ["Sc", 12.25, 12.28, -8.11], ["Sc", 12.23, 12.19, -4.07], ["Sc", 12.25, 12.26, 0.07], ["Sc", 12.23, 12.43, 4.09], ["Sc", 12.29, 16.45, -4.07], ["Sc", 12.28, 16.39, 0.01], ["W", 2.08, 6.25, -0.01], ["W", 0.11, 10.31, -2.14], ["W", 2.01, 10.23, -4.04], ["W", 2.04, 8.12, 1.9], ["W", 16.18, 14.3, -2.04], ["W", 2.08, 12.28, 6.05], ["W", 2.03, 4.23, -6.2], ["W", 2.0, 6.0, -7.99], ["W", 3.95, 6.21, -1.83], ["W", 3.99, 10.26, -5.97], ["W", 6.19, 12.41, -2.15], ["W", 6.23, 14.3, -4.02], ["W", 10.21, 8.05, -6.22], ["W", 10.09, 16.14, -5.93], ["W", 8.14, 14.33, -5.97], ["W", 10.28, 14.36, -3.95], ["W", 10.17, 14.4, 4.08], ["W", 10.21, 6.23, -7.98], ["W", 14.31, 10.26, -8.11], ["W", 12.53, 10.1, 2.31], ["W", 14.21, 8.31, 2.04], ["W", 12.39, 10.28, 6.03], ["W", 14.25, 10.29, 4.24], ["W", 12.3, 14.33, -2.17], ["W", 14.2, 18.5, -4.26]]}, "run_times": ["relaxations with the learned potential PET-MAD, and not DFT, 4 runs (208 atoms): 37 to 47 s each on 4 vCPUs (AMD EPYC).", "PBEsol relaxation, in VASP, 4 runs (208 atoms): 578 to 2,934 s each on 32 vCPUs (AMD EPYC, Intel Xeon).", "r²SCAN single point with optical matrix elements, in VASP, 6 runs (208 atoms): 1,644 to 2,954 s each on 32 vCPUs (AMD EPYC).", "PBEsol single point with optical matrix elements, in VASP, 6 runs (208 atoms): 1,026 to 4,331 s each on 32 vCPUs (AMD EPYC, Intel Xeon).", "LDA single point with optical matrix elements, in VASP, 6 runs (208 atoms): 1,323 to 3,538 s each on 32 vCPUs (AMD EPYC, Intel Xeon)."]}